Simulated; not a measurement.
{"formula": "UNi4Al", "space_group": "F-43m", "property": "Bader charges", "method": {"name": "r²SCAN, with Bader's analysis of the density", "program": "our DFT code", "known_error": "In our tests on over 100 crystals, our DFT code's and VASP's mean charges of an element differed by 0.01 e in the median, and by about 0.3 e at most, in perchlorates, where our DFT code's match a calculation with all the electrons."}, "notes": ["A Bader charge is not an oxidation state: in a salt it's usually smaller, and in an alloy it also counts how the atoms share the space.", "Our own script averages the atoms' charges, and gives any maximum of the density on a bond between two like atoms of a non-metal or metalloid to those atoms.", "Electrons between the atoms, as in an electride, count as an atom's unless the density has a maximum there.", "The values leave out spin–orbit coupling.", "The remaining notes are on the crystal's structure and ground state.", "A partly filled 5f shell has several states in r²SCAN, and a calculation can end in one that is up to 0.1 eV per atom above the lowest, with another gap and another ranking of the magnetic orders. In our tests, r²SCAN's volumes for metals with moments on uranium ran from 4% too small to 7% too large.", "DFT can miss strong correlation in the 5f bands of uranium, so the real states at the Fermi level may be quite different.", "r²SCAN can give a metal moments that are too large, or that the real one lacks, and can choose the wrong order."], "caution": "The crystal's structure or ground state is in some doubt; see the notes after the results.", "structure": {"cell": {"a": 6.848}, "sites": [["U", "4a", 0, 0, 0], ["Ni", "16e", 0.6233, 0.6233, 0.6233], ["Al", "4c", 0.25, 0.25, 0.25]], "relaxed_in": "r²SCAN", "starting_structure": "a calculated one from the Materials Project"}, "values": {"mean_charges_e": {"U": 1.17, "Ni": -0.51, "Al": 0.88}, "mean_basin_volumes_Å3": {"U": 18.8, "Ni": 12.6, "Al": 11.0}}, "ground_state": {"method": "r²SCAN", "program": "our DFT code", "energy_above_hull_meV_per_atom": 57, "magnetic_order": "ferrimagnetic"}, "notes_on_the_results": {"notes": ["The remaining notes are on the crystal's structure and ground state.", "The ground state's moments on uranium are the spins alone, without the orbital moments that spin–orbit coupling brings. The real moments on uranium, and their order, may be quite different, and in many such metals they vanish.", "Spin–orbit coupling takes the ground state's density of states at the Fermi level from 0.53 to 0.74 per eV per atom. So large a change may come from a sharp peak, and is then unreliable."]}, "run_times": {"this_property": ["Our DFT code, r²SCAN single point with Bader charges (6 atoms, 10×10×10 k-mesh, spin-polarised): 69 s on 4 vCPUs (AMD EPYC)."]}}